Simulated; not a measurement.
{"formula": "CrTi6O12", "space_group": "P-1", "property": "phonon spectrum", "method": {"name": "harmonic phonons by finite displacements in r²SCAN+U", "program": "The DFT code for the forces and phonopy 4.13 for the interpolation, with our own scripts for the force constants and sums", "known_error": "In our tests of r²SCAN on magnetic insulators, mostly with a U, the highest optical frequency at Γ, without any longitudinal shift, was typically 1% from the measured one and at worst 35% (17 crystals), and the entropy, which lacks the spins' part, up to 22% too low (4)."}, "notes": ["The force constants are from frozen waves at 8 distinct wavevectors, on a superlattice that is at least 11 Å across.", "The LO–TO splitting is from Born charges and ε∞ found by perturbation theory with PBEsol+U, on the crystal as relaxed in PBEsol+U, with a U of 2.8 eV on Cr and 4 eV on Ti, so the longitudinal modes and the highest frequency are less sure than the rest.", "The optical frequencies at Γ are without the shift of the longitudinal modes.", "The sums over the modes are given whether or not the crystal survives to each temperature, and leave out anharmonicity, thermal expansion and the spins' part.", "An instability between the calculated wavevectors could be missed, as could a weak one to a uniform strain.", "The Debye temperature is that of a Debye spectrum with the same mean frequency, and can lie far from the usual one, which rests on the sound waves.", "The dispersion's lines are in the reciprocal axes of the conventional cell, and run from Γ up to the wave that doubles the primitive cell. A point with * is interpolated, which is least sure for the lowest branches, and can make a real mode imaginary. At ζ = 0 the longitudinal modes have their shift for that direction. Only the lowest and the highest modes are listed, and … stands for the rest.", "Wavevectors q are in the reciprocal axes of the conventional cell.", "The remaining notes are on the crystal's structure and ground state.", "In our tests on oxides, the gap in r²SCAN with a U missed measured ones by 0.5 eV on average, and was about as often too wide as too narrow.", "r²SCAN+U can choose the wrong magnetic order, or give one to a crystal that really has none.", "With a U, an order of the d orbitals can distort a crystal far more than it really does."], "caution": "Some of these results are doubtful; see the notes after them.", "structure": {"cell": {"a": 5.836, "b": 5.886, "c": 11.752, "alpha": 100.12, "beta": 99.38, "gamma": 100.09}, "sites": [["Cr", "1a", 0, 0, 0], ["Cr", "1b", 0, 0, 0.5], ["Ti", "2i", 0.1309, 0.3077, 0.3034], ["Ti", "2i", 0.1467, 0.3197, 0.8015], ["Ti", "2i", 0.3024, 0.614, 0.0695], ["Ti", "2i", 0.3044, 0.6122, 0.5599], ["Ti", "2i", 0.3827, 0.8596, 0.3506], ["Ti", "2i", 0.4004, 0.854, 0.8341], ["O", "2i", 0.0422, 0.9181, 0.3334], ["O", "2i", 0.0825, 0.8776, 0.8479], ["O", "2i", 0.0841, 0.3217, 0.4706], ["O", "2i", 0.0919, 0.3153, 0.9602], ["O", "2i", 0.173, 0.5803, 0.2154], ["O", "2i", 0.1901, 0.5595, 0.7039], ["O", "2i", 0.3158, 0.9319, 0.5358], ["O", "2i", 0.3195, 0.9572, 0.0645], ["O", "2i", 0.4101, 0.1764, 0.7837], ["O", "2i", 0.4291, 0.1807, 0.2971], ["O", "2i", 0.4319, 0.5909, 0.9074], ["O", "2i", 0.439, 0.5794, 0.4154]], "relaxed_in": "r²SCAN+U (U = 1 eV on Cr and 1.4 eV on Ti)", "starting_structure": "a calculated one from the Alexandria database"}, "values": {"has_imaginary_modes": false, "highest_frequency_cm-1": 745, "optical_frequencies_at_gamma_cm-1": [102, 112, 129, 132, 135, 154, 162, 168, 171, 176, 178, 178, 187, 187, 193, 197, 210, 216, 216, 224, 226, 236, 244, 248, 253, 256, 260, 267, 269, 275, 282, 293, 295, 299, 302, 305, 310, 317, 323, 325, 332, 334, 341, 347, 348, 352, 355, 360, 364, 366, 373, 375, 378, 380, 387, 390, 391, 400, 403, 409, 410, 416, 419, 430, 434, 435, 439, 444, 444, 457, 462, 469, 477, 485, 488, 493, 494, 501, 503, 512, 521, 531, 531, 532, 538, 541, 546, 547, 555, 566, 569, 577, 579, 582, 589, 591, 593, 602, 607, 613, 617, 629, 641, 649, 650, 677, 688, 698, 701, 719, 738], "highest_longitudinal_frequency_at_gamma_cm-1": 741, "frequencies_at_zone_boundary_cm-1": {"q = (0, 0, 1/2)": [59, 61, 71, 76, 111, 115, 140, 146, 153, 158, 163, 165, 174, 177, 182, 182, 182, 192, 196, 207, 209, 218, 221, 226, 236, 237, 241, 245, 262, 266, 267, 272, 277, 283, 286, 296, 305, 306, 312, 318, 321, 325, 327, 333, 342, 342, 348, 349, 357, 357, 362, 365, 366, 370, 377, 384, 387, 390, 390, 395, 397, 402, 403, 404, 415, 416, 431, 431, 438, 441, 446, 457, 458, 472, 475, 486, 488, 490, 496, 498, 500, 503, 518, 532, 532, 534, 536, 545, 547, 551, 556, 561, 565, 571, 579, 581, 585, 591, 595, 603, 605, 607, 615, 618, 629, 652, 653, 675, 677, 688, 699, 713, 729, 737], "q = (1/2, 1/2, 1/2)": [62, 82, 89, 122, 132, 148, 154, 161, 164, 165, 176, 178, 185, 187, 190, 194, 194, 198, 202, 203, 210, 212, 218, 228, 233, 233, 235, 237, 247, 248, 258, 271, 273, 274, 277, 290, 291, 295, 298, 301, 317, 322, 326, 332, 333, 334, 344, 346, 346, 351, 354, 357, 362, 363, 371, 375, 376, 380, 382, 387, 391, 407, 410, 412, 419, 419, 427, 431, 437, 447, 459, 459, 460, 468, 472, 476, 482, 484, 491, 493, 498, 498, 510, 515, 523, 525, 536, 544, 545, 553, 555, 564, 568, 578, 580, 587, 592, 598, 602, 611, 615, 619, 624, 627, 637, 642, 669, 678, 683, 696, 709, 717, 727, 742], "q = (1/2, 1/2, 0)": [63, 85, 92, 123, 129, 143, 156, 162, 168, 169, 179, 183, 184, 185, 192, 194, 198, 198, 199, 204, 213, 214, 219, 221, 226, 226, 231, 234, 250, 252, 256, 263, 266, 276, 277, 286, 288, 298, 304, 309, 315, 321, 326, 328, 335, 341, 344, 347, 349, 354, 356, 360, 362, 368, 368, 373, 379, 381, 385, 386, 394, 396, 400, 409, 415, 428, 429, 431, 439, 449, 456, 457, 466, 467, 468, 478, 482, 488, 491, 495, 497, 498, 508, 508, 520, 524, 540, 542, 548, 553, 560, 563, 572, 573, 580, 584, 587, 602, 603, 610, 617, 619, 621, 633, 635, 640, 667, 677, 689, 690, 710, 722, 724, 741], "q = (1/2, 0, 1/2)": [65, 106, 116, 122, 139, 140, 144, 154, 156, 160, 165, 172, 173, 178, 184, 185, 198, 201, 210, 210, 214, 223, 224, 230, 233, 236, 239, 248, 251, 260, 261, 268, 272, 283, 284, 293, 293, 297, 304, 308, 312, 317, 320, 324, 327, 332, 336, 347, 349, 352, 360, 361, 364, 364, 373, 375, 375, 380, 388, 396, 398, 401, 409, 412, 416, 424, 425, 431, 441, 444, 450, 457, 461, 464, 473, 476, 481, 486, 489, 492, 501, 505, 507, 520, 525, 532, 535, 541, 546, 548, 559, 567, 572, 578, 583, 587, 591, 596, 600, 601, 607, 615, 621, 625, 638, 649, 654, 672, 686, 686, 707, 714, 722, 745], "q = (1/2, 0, 0)": [70, 110, 117, 123, 131, 136, 147, 150, 158, 164, 170, 172, 175, 177, 185, 192, 193, 195, 200, 211, 213, 218, 226, 227, 230, 231, 244, 251, 254, 258, 265, 272, 275, 278, 289, 293, 293, 300, 303, 304, 318, 319, 321, 322, 325, 338, 345, 347, 348, 351, 357, 358, 362, 362, 372, 374, 379, 380, 389, 392, 400, 400, 404, 412, 417, 421, 426, 432, 434, 440, 449, 463, 464, 469, 475, 476, 480, 480, 490, 498, 502, 507, 514, 516, 523, 526, 538, 542, 545, 547, 559, 563, 568, 577, 583, 588, 591, 601, 604, 604, 612, 616, 617, 622, 638, 649, 658, 670, 674, 696, 704, 716, 720, 744], "q = (0, 1/2, 1/2)": [92, 116, 121, 127, 129, 135, 137, 147, 156, 157, 164, 169, 180, 181, 186, 186, 196, 198, 200, 211, 212, 221, 222, 226, 236, 243, 244, 253, 254, 258, 263, 272, 277, 279, 282, 287, 300, 302, 307, 311, 319, 319, 327, 330, 335, 335, 339, 344, 346, 354, 355, 360, 364, 367, 371, 374, 374, 378, 390, 392, 400, 403, 405, 408, 412, 418, 428, 432, 440, 442, 451, 457, 460, 465, 468, 477, 484, 488, 493, 506, 507, 510, 515, 518, 522, 531, 536, 546, 548, 552, 558, 561, 575, 580, 586, 588, 591, 598, 600, 603, 605, 614, 620, 621, 632, 646, 665, 665, 675, 695, 700, 713, 728, 729], "q = (0, 1/2, 0)": [100, 104, 114, 116, 137, 140, 144, 152, 157, 162, 162, 173, 177, 184, 187, 191, 192, 193, 197, 211, 214, 217, 223, 224, 235, 241, 241, 246, 249, 250, 266, 276, 277, 278, 286, 295, 302, 303, 307, 312, 321, 323, 325, 330, 334, 336, 340, 344, 350, 351, 352, 359, 363, 366, 367, 375, 379, 383, 384, 394, 401, 403, 405, 406, 419, 425, 428, 436, 438, 439, 441, 454, 461, 462, 476, 479, 485, 490, 492, 503, 505, 506, 518, 518, 519, 534, 539, 540, 555, 555, 556, 565, 565, 584, 587, 590, 592, 594, 599, 603, 605, 611, 617, 627, 633, 651, 653, 674, 681, 694, 696, 713, 725, 731]}, "dispersion_cm-1": {"(ζ, 0, 0)": {"ζ = 0": [0, 0, 0, 102, 112, 129, 132, 135, 156, 162, 168, 171, 176, 177, 183, 187, 192, "…", 692, 698, 719, 738, 739], "ζ = 1/4*": [64, 74, 90, 114, 119, 128, 141, 149, 155, 162, 165, 170, 174, 178, 182, "…", 696, 699, 715, 726, 744], "ζ = 1/2": [70, 110, 117, 123, 131, 136, 147, 150, 158, 164, 170, 172, 175, 177, 185, "…", 696, 704, 716, 720, 744]}, "(0, ζ, 0)": {"ζ = 0": [0, 0, 0, 102, 112, 129, 132, 135, 156, 162, 171, 173, 177, 178, 187, 187, 187, "…", 691, 698, 719, 729, 738], "ζ = 1/4*": [58, 73, 95, 109, 115, 127, 147, 150, 160, 166, 169, 171, 174, 177, 181, "…", 692, 701, 712, 727, 735], "ζ = 1/2": [100, 104, 114, 116, 137, 140, 144, 152, 157, 162, 162, 173, 177, 184, 187, "…", 694, 696, 713, 725, 731]}, "(0, 0, ζ)": {"ζ = 0": [0, 0, 0, 102, 112, 129, 132, 135, 154, 162, 168, 171, 177, 177, 178, 187, 187, "…", 688, 698, 719, 737, 738], "ζ = 1/4*": [31, 37, 61, 87, 105, 120, 141, 144, 155, 162, 165, 170, 173, 178, 181, "…", 688, 699, 716, 732, 738], "ζ = 1/2": [59, 61, 71, 76, 111, 115, 140, 146, 153, 158, 163, 165, 174, 177, 182, "…", 688, 699, 713, 729, 737]}}, "density_of_states": {"bin_width_cm-1": 40, "percent_of_modes": [0, 1, 2, 4, 8, 7, 7, 7, 9, 8, 7, 6, 7, 6, 7, 6, 3, 3, 2]}, "mean_frequency_cm-1": 393, "mean_frequency_by_element_cm-1": {"Cr": 318, "Ti": 287, "O": 452}, "debye_temperature_of_the_mean_frequency_K": 754, "widest_gap_cm-1": 0, "zero_point_energy_meV_per_atom": 73.1, "vibrational_free_energy_meV_per_atom": {"50 K": 73, "100 K": 72, "200 K": 66, "298 K": 54, "600 K": -20, "1000 K": -173}, "vibrational_entropy_J_per_K_mol_atoms": {"50 K": 0.5, "100 K": 2.7, "200 K": 9.2, "298 K": 15.7, "600 K": 30.3, "1000 K": 42.4}, "isochoric_heat_capacity_J_per_K_mol_atoms": {"50 K": 1.4, "100 K": 5.6, "200 K": 13.7, "298 K": 18.3, "600 K": 22.9, "1000 K": 24.2}, "isochoric_specific_heat_at_298_K_J_per_g_K": 0.656, "mean_on_site_force_constant_N_per_m": {"Cr": 359, "Ti": 285, "O": 216}, "rms_displacement_along_one_axis_at_298_K_Å": {"Cr": 0.056, "Ti": 0.066, "O": 0.075}, "rms_displacement_along_one_axis_at_0_K_Å": {"Cr": 0.035, "Ti": 0.04, "O": 0.054}, "rms_displacement_by_axis_at_298_K_Å": {"Cr": {"a": 0.054, "b": 0.057, "c": 0.056}, "Ti": {"a": 0.068, "b": 0.068, "c": 0.064}, "O": {"a": 0.076, "b": 0.076, "c": 0.074}}}, "ground_state": {"method": "r²SCAN+U", "program": "dft", "energy_above_hull_meV_per_atom": 18, "magnetic_order": "ferromagnetic"}, "notes_on_the_results": {"notes": ["The zone's boundary is listed only where a wave doubles the cell. The softest mode there has 55% of its kinetic energy on Ti and 36% on O.", "The spectrum has no gap wider than 6 cm⁻¹.", "The forces are those of its calculated ferromagnetic order at 0 K.", "Its d or f orbitals are ordered, and how its modes split depends on which of their states the search found.", "The remaining notes are on the crystal's structure and ground state.", "The crystal's relaxation began in space group R-3 with 19 atoms in the primitive cell, and didn't keep that symmetry."]}, "run_times": {"this_property": ["r²SCAN+U single point, 175 runs (76 atoms, 96 k-points, spin-polarised): 3.5 to 27 min each on 16 vCPUs, summing to 30 h.", "r²SCAN+U single point, 354 runs (spin-polarised): from 3.4 min (76 atoms, 96 k-points) to 40 min (152 atoms, 48 k-points) on 32 vCPUs, summing to 87 h.", "PBEsol+U single point, 4 runs (spin-polarised): from 43 s (76 atoms, 16 k-points) to 2.0 min (76 atoms, 50 k-points) on 16 vCPUs (Intel Xeon), summing to 5.3 min.", "PBEsol+U search for the lowest filling of the orbitals (76 atoms, 9 k-points, spin-polarised, light settings): 15 min on 16 vCPUs (Intel Xeon).", "PBEsol+U relaxation (76 atoms, 16 k-points, spin-polarised, 9 steps): 3.5 min on 16 vCPUs (Intel Xeon).", "PBEsol+U single point with band energies, 2 runs (38 atoms, 140 k-points, spin-polarised): 1.9 min (bands at 46 k-points) and 2.5 min (bands at 135 k-points) on 16 vCPUs (Intel Xeon).", "PBEsol+U DFPT permittivity and Born charges with their ground state (38 atoms, 40 k-points, 96-point k-mesh for the field's response in a reduced basis, spin-polarised): 14 min on 32 vCPUs (Intel Xeon).", "phonopy, phonon spectrum and thermal properties from given force constants (38 atoms): 17 s on 4 vCPUs (AMD EPYC).", "phonopy, phonon density of states from given force constants (38 atoms): 6 s on 4 vCPUs (AMD EPYC).", "phonopy, phonon dispersion from given force constants (38 atoms): 2 s on 4 vCPUs (AMD EPYC).", "Together these used 3285 vCPU-hours."]}}